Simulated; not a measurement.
{"formula": "LaP", "space_group": "Fm-3m", "property": "the gap in a hybrid made for molecules, with unscreened exchange at long range", "method": {"name": "a long-range corrected hybrid, starting from the crystal as relaxed in r²SCAN", "program": "dft", "settings": {"hybrid": "CAM-B3LYP"}, "run_in": "CAM-B3LYP", "as_run": ["The DFT code calculated the crystal as relaxed in r²SCAN, with no atom moved, in CAM-B3LYP, which has 19% exact exchange at short range and 65% at long range, with parameters fitted to molecules."], "in_general": "CAM-B3LYP (Yanai et al., 2004) and LC-ωPBE (Vydrov and Scuseria, 2006) lack a crystal's screening. Spin–orbit coupling and zero-point motion are left out. Allowing for those, in our tests CAM-B3LYP's gaps were 1 to 3 eV too wide in semiconductors and main-group oxides, and LC-ωPBE's 4 to 5, reaching 5 and 7 with partly filled d shells. CAM-B3LYP was within about 1 eV in alkali halides and alkaline-earth fluorides. The DFT code gives the levels and the moments. Our own scripts find the band edges, taking levels between the k-mesh's points from a like hybrid of shorter range."}, "notes": ["The DFT code calculated the crystal as relaxed in r²SCAN, with no atom moved, in CAM-B3LYP, which has 19% exact exchange at short range and 65% at long range, with parameters fitted to molecules."], "structure": {"cell": {"a": 6.071}, "sites": [["La", "4a", 0, 0, 0], ["P", "4b", 0.5, 0.5, 0.5]], "relaxed_in": "r²SCAN", "starting_structure": "a measured one from the Crystallography Open Database"}, "values": {"band_gap_by_CAM-B3LYP_in_eV": 2.52}, "notes_on_the_results": {"notes": ["Band gap (CAM-B3LYP): 2.52 eV, indirect, from Γ to X. The least direct gap is 2.99 eV, at X. r²SCAN's own gap is 0.10 eV, and its least direct gap is 0.35 eV."]}, "run_times": {"this_calculation": ["CAM-B3LYP single point (2 atoms, 7×7×7 k-mesh): 10 s on 16 vCPUs (AMD EPYC).", "The DFT code, double-range-separated hybrid single point with band energies, 4 runs (2 atoms, 7×7×7 k-mesh): from 23 s (bands at 1 k-point) to 82 s (bands at 6 k-points) on 16 vCPUs (AMD EPYC), summing to 3.8 min.", "Together these used 64 vCPU-minutes."]}}